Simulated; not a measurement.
{"formula": "Rb4BiNp3S8", "space_group": "R-3m", "property": "magnetic ground state among collinear orders", "method": {"name": "r²SCAN+rVV10", "program": "dft", "known_error": "On compounds of Ce, Yb and the actinides in our tests, it told rightly whether a magnet has a net moment or is an antiferromagnet in 29 of 41, and gave moments to 30 of 43 that have no magnetic order."}, "notes": ["The moments are spins alone, and a site's is that within a sphere whose radius is about 0.4 of its atom's shortest bond.", "A label such as S1 counts that element's sites, in the structure's order.", "The values with spin–orbit coupling rest on a further run, with no atom moved and the spins started along c. All the others leave it out. A small change in an actinide's spin doesn't show that the coupling matters little.", "A partly filled 5f shell has several states in r²SCAN, and a calculation can end in one that is up to 0.1 eV per atom above the lowest, with another gap and another ranking of the magnetic orders.", "The moments on neptunium are the spins alone, without the orbital moment, which opposes the spin and is usually as large or larger. The real moments on neptunium, and their order, may be quite different, or they may vanish.", "r²SCAN puts the filled 5f levels of neptunium too high and the empty ones too low, so the real gap may be much wider than r²SCAN's.", "The ground state's two gaps alone don't show whether spin–orbit coupling has inverted the bands.", "With spin–orbit coupling a gap in r²SCAN+rVV10 is usually too narrow, unless the bands are inverted, so it needn't be nearer the real one than the gap without."], "caution": "Some of these results are doubtful; see the notes after them.", "values": {"magnetic_order": "ferromagnetic", "kind_of_order_is_decided_in_this_method": false, "net_moment_μB_per_formula_unit": 12.0, "magnetisation_T": 0.31, "site_moments_μB": {"Np": 3.67, "S1": -0.03}, "with_spin_orbit": {"sizes_of_spin_moments_μB": {"Np": 3.52}, "net_spin_moment_μB_per_formula_unit": 11.61}, "without_it_on_the_same_k_points": {"sizes_of_spin_moments_μB": {"Np": 3.67}, "net_spin_moment_μB_per_formula_unit": 12.0}, "list_of_orders": [{"order": "spins opposed in none of the Np–Np pairs at 4.16 Å and all at 7.99 Å", "energy_meV_per_magnetic_atom": -2.4}, {"order": "parallel spins", "energy_meV_per_magnetic_atom": 0}, {"order": "spins opposed in 2/3 of the Np–Np pairs at 4.16 Å and 2/3 at 7.99 Å", "energy_meV_per_magnetic_atom": 1.0}, {"order": "spins opposed in 2/3 of the Np–Np pairs at 4.16 Å and 1/3 at 7.99 Å", "energy_meV_per_magnetic_atom": 1.6}]}, "structure": {"cell": {"a": 8.328, "c": 22.848}, "sites": [["Rb", "3a", 0, 0, 0], ["Rb", "9e", 0.5, 0, 0], ["Bi", "3b", 0, 0, 0.5], ["Np", "9d", 0.5, 0, 0.5], ["S", "6c", 0, 0, 0.2325], ["S", "18h", 0.1654, 0.8346, 0.1001]], "relaxed_in": "r²SCAN+rVV10", "starting_structure": "a calculated one from the Alexandria database"}, "ground_state": {"method": "r²SCAN+rVV10", "program": "dft", "energy_above_hull_meV_per_atom": 0}, "notes_on_the_results": {"notes": ["By their coarse meshes of k-points, the list's energies can be several meV off.", "The magnetic order is undecided, since the lowest states are too close to rank with confidence. One of them has opposed spins and no net moment, and the values are for another.", "This is the lowest state found from four collinear starts. The list's distances and energies, per Np, are from rougher runs with fewer k-points, on the structure relaxed from parallel spins. With the full k-points, and relaxed only where that promised a gain, the best other state lies within 0.1 meV per Np of it. The gap depends on the order: in r²SCAN+rVV10 and on the same k-points, another state, with opposed spins and no net moment, has a gap that is 0.15 eV wider."]}}